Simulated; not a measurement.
{"formula": "GeS2", "space_group": "P2_1/c", "property": "point defect", "of": {"defect": "As on Ge's site", "site": ["Ge", "4e", 0.3399, 0.5026, 0.7045]}, "method": {"name": "r²SCAN+rVV10 supercell at one k-point, searched from several starting structures in PBEsol, corrected for its size, and set against HSE06's band edges", "program": "VASP 6.6.1, with our DFT code for the band edges and the permittivity, and pydefect 0.10.1 for the correction", "known_error": "Twenty donors' levels were 0.15 eV from measured ones on average, but the seven deeper than 0.1 eV were 0.4 off and the worst 1.4; formation energies were 0.5 eV off for Schottky and Frenkel pairs, nearly all in halides, and a like calculation of neutral oxygen vacancies was 0.8 eV off."}, "notes": ["The remaining notes are on the crystal's structure and ground state.", "A real form can lie above another if it is made at high pressure or temperature. DFT can also misrank two forms, as r²SCAN puts rutile above anatase, and hcp Co above bcc.", "The gap in r²SCAN+rVV10 is typically 20 to 30% too narrow, by our tests."], "caution": "Some of these results are doubtful; see the notes after them.", "structure": {"cell": {"a": 6.719, "b": 16.122, "c": 11.445, "beta": 90.79}, "sites": [["Ge", "4e", 0.1576, 0.1527, 0.279], ["Ge", "4e", 0.1734, 0.6925, 0.7761], ["Ge", "4e", 0.329, 0.1516, 0.7208], ["Ge", "4e", 0.3399, 0.5026, 0.7045], ["S", "4e", 0.0731, 0.1691, 0.5998], ["S", "4e", 0.1686, 0.6772, 0.2133], ["S", "4e", 0.1763, 0.6091, 0.622], ["S", "4e", 0.2213, 0.0364, 0.3779], ["S", "4e", 0.2727, 0.1129, 0.1053], ["S", "4e", 0.3293, 0.2442, 0.8633], ["S", "4e", 0.3332, 0.0257, 0.8006], ["S", "4e", 0.4202, 0.6677, 0.9019]], "relaxed_in": "r²SCAN+rVV10", "starting_structure": "a measured one from the Crystallography Open Database"}, "values": {"host_band_gap_eV": 3.47, "stable_charges": [1, 0, -1], "transition_levels": [{"charges": "+1/0", "above_valence_band_eV": 1.62, "below_conduction_band_eV": 1.85}, {"charges": "0/-1", "above_valence_band_eV": 2.16, "below_conduction_band_eV": 1.31}], "formation_energy_with_fermi_level_at_valence_band_top_eV": {"+1": -0.62, "0": 1.0, "-1": 3.16}, "formation_energy_with_fermi_level_in_mid_gap_eV": 1.0, "growth_for_these_energies": {"favours_the_defect": "most", "chemical_potentials_from_elements_at_0_K_eV": {"As": -0.43, "Ge": -1.17}, "in_equilibrium_with": ["elemental S", "solid As₂S₃ from the Materials Project"]}, "unpaired_electrons": {"+1": 0, "0": 1, "-1": 0}, "capture_of_a_carrier": {"charge_before": 1, "captures": "electron", "zero_phonon_line_eV": 1.85, "relaxation_energy_eV": 0.83, "mean_phonon_energy_meV": 36, "huang_rhys_factor": 23.1, "classical_barrier_to_nonradiative_capture_eV": 0.31, "emission_peak_if_radiative_eV": 1.02, "emission_width_at_300_K_eV": 0.53}}, "ground_state": {"method": "r²SCAN+rVV10", "program": "our DFT code", "energy_above_hull_meV_per_atom": 8, "magnetic_order": "none"}, "notes_on_the_results": {"notes": ["Charges from +1 to −1 were calculated, in a supercell of 96 atoms whose images lie 13.2 Å apart. There, at one mean-value k-point, away from Γ, VASP relaxed eleven defect structures with PBEsol, and then, with r²SCAN+rVV10, the best at each charge that the defect held. A relaxation stops, often at its first step in the second functional, once it is predicted to gain under 4 meV more in the first or 8 meV in the second, and that gain is counted. One that runs out of steps may have up to 50 meV left. The size correction (after Kumagai and Oba) uses a static permittivity of 4.2 to 8.0 by axis. Of three sites it is on the one that is lowest at a charge of +1, by 0.10 and 0.12 eV in PBEsol. Its other charges were started only there, and on another site its levels may differ. Of the four sites that Ge has, only three were calculated.", "Aligned by the mean electrostatic potential, HSE06's valence-band top lies 0.42 eV below r²SCAN+rVV10's, and its conduction-band bottom 0.30 eV above r²SCAN+rVV10's, whose gap is 2.75 eV with the supercell's settings. Unless it is said below, a deep level stays put while those edges move, so its depth changes by that edge's shift.", "At a charge of +1, it has 4 S at 2.20 Å, where Ge had 4 S at 2.23 Å. At a charge of 0, with one unpaired electron and 90% of the atoms' spin on three S and one As, it has 4 S at 2.25 to 2.40 Å, where Ge had 4 S at 2.23 Å, and lies 0.3 Å off the site. At a charge of −1, it has 4 S at 2.28 to 2.61 Å, where Ge had 4 S at 2.23 Å, and lies 0.4 Å off the site, and one S atom has moved 0.7 Å away from the defect's site.", "At a charge of +1 the defect can capture an electron from the conduction-band bottom, which frees 1.85 eV. The atoms then move, by 6.2 amu^½ Å in mass-weighted distance, and give 0.83 eV to phonons, so the emission peaks at 1.02 eV. Of that relaxation, 0.08 eV is the correction for the cell's size, mostly for the ions' polarisation beyond it. The motion and its forces are only those within the cell. By the forces that set off that motion, the phonons' mean energy is 36 meV, and so the Huang–Rhys factor is 23. That makes the band 0.41 eV wide at half its height in the cold, and 0.53 eV at 300 K. The two states' parabolas cross 0.31 eV up, which is the classical barrier to capture without light. Any error in HSE06's gap passes into these energies. Stiff modes rule the phonons' mean energy, so the Huang–Rhys factor is a lower bound. The electron is taken from its band's edge, though by this method it first traps itself in this crystal, by perhaps 0.26 eV, which would lower the zero-phonon line by as much. In our tests in GaN, this method's emission peaks were 0.15 to 0.9 eV too low.", "With the Fermi level less than 0.62 eV above the valence-band top, or less than 0.31 eV below the conduction-band bottom, its energy is below zero, so it would form until it had pushed the Fermi level back.", "Only the nearest neighbours are listed, so longer bonds may be left out. HSE06 often makes so wide a gap too narrow, by a few tenths of an eV or, in the widest, by over 2 eV, so levels may lie further from one edge or both than is given, and one just inside the true gap may be missed. The edges' error also passes into the formation energies of charged states, and of those with a shallow or localised carrier.", "The remaining notes are on the crystal's structure and ground state.", "The crystal lies 8 meV per atom above another structure of this formula, a measured one (COD 1528803) in space group I-42d, whose strongest bonds, judged by their lengths, form a three-dimensional network."]}, "run_times": {"this_property": ["Our DFT code, r²SCAN single point, 2 runs (48 atoms): 10 s (8 k-points) and 20 s (36 k-points) on 16 vCPUs (AMD EPYC).", "Our DFT code, r²SCAN single point with band energies, 3 runs (48 atoms): from 15 s (8 k-points, bands at 15 k-points) to 27 s (8 k-points, bands at 37 k-points) on 16 vCPUs (AMD EPYC), summing to 63 s.", "Our DFT code, HSE06 single point with band energies (48 atoms, 4 k-points, bands at 2 k-points): 3.3 min on 32 vCPUs (AMD EPYC).", "Our DFT code, r²SCAN DFPT Γ-point phonons, permittivity and Born charges with their ground state (48 atoms, 16 k-points, 16-point k-mesh for the density and further k-points of its own for the field's response): 8.4 min on 16 vCPUs (AMD EPYC).", "pydefect, finite-size charge corrections, 11 runs: 2 to 3 s each on 4 vCPUs (Intel Xeon), summing to 26 s.", "Its runs, timed or not, include those on the perfect crystal, and any on an element, but not those behind its hull of competing phases."]}}